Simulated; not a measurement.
{"formula": "C5H6N2OSe", "space_group": "P2_1/c", "property": "spin–orbit splittings at the band edges", "method": {"name": "r²SCAN with spin–orbit coupling", "program": "dft", "known_error": "In our tests on 11 semiconductors with no atom heavier than tellurium, r²SCAN's split-off energies were typically 5% under the measured ones (in Carrier and Wei, arXiv:cond-mat/0403409), while its gaps are usually too narrow, and its spin splittings have had only one test against measurement (Sakano et al., arXiv:1205.3005)."}, "notes": ["The bands, and so the gap, were made self-consistent with spin–orbit coupling, with no atom moved.", "The crystal has an inversion, which with time reversal keeps every level twofold, so no band's spins are split.", "Coordinates of k are in the reciprocal axes of the conventional cell.", "The remaining notes are on the crystal's structure and ground state.", "In a crystal of molecules, the gap in r²SCAN+rVV10 was typically 35 to 45% narrower than by G₀W₀ in our tests."], "structure": {"cell": {"a": 4.256, "b": 14.635, "c": 9.617, "beta": 89.3}, "sites": [["C", "4e", 0.0703, 0.1979, 0.0658], ["C", "4e", 0.1378, 0.6859, 0.5391], ["C", "4e", 0.168, 0.6525, 0.0795], ["C", "4e", 0.1701, 0.2125, 0.6018], ["C", "4e", 0.2501, 0.5948, 0.5847], ["H", "4e", 0.1115, 0.0772, 0.5498], ["H", "4e", 0.1155, 0.5716, 0.6761], ["H", "4e", 0.1605, 0.1407, 0.1242], ["H", "4e", 0.2203, 0.5457, 0.5009], ["H", "4e", 0.4074, 0.7508, 0.1887], ["H", "4e", 0.4957, 0.5974, 0.615], ["O", "4e", 0.3591, 0.192, 0.6937], ["N", "4e", 0.0391, 0.1422, 0.5244], ["N", "4e", 0.2508, 0.7397, 0.1089], ["Se", "4e", 0.33, 0.5552, 0.1738]], "relaxed_in": "r²SCAN+rVV10", "starting_structure": "a measured one from the Crystallography Open Database"}, "values": {"r²SCAN_gap_without_the_coupling_eV": 2.54, "r²SCAN_gap_with_the_coupling_eV": 2.53, "valence_top_at": "zone-boundary point k = (0.5, 0, 0)", "conduction_bottom_at": "near k = (0.17, 0, 0.38)", "valence_spin_splitting_meV": 0, "valence_spin_splitting_coefficient_α_eV_Å": 0, "conduction_spin_splitting_meV": 0, "conduction_spin_splitting_coefficient_α_eV_Å": 0}, "ground_state": {"method": "r²SCAN+rVV10", "program": "dft", "energy_above_hull_meV_per_atom": 149, "magnetic_order": "none"}, "notes_on_the_results": {"notes": ["Without the coupling, neither edge is a threefold level that lies clear of the other bands, so no split-off energy is given."]}, "run_times": {"this_property": ["r²SCAN single point, 2 runs (60 atoms): 17 s (16 k-points) and 41 s (72 k-points) on 16 vCPUs (Intel Xeon).", "r²SCAN single point with band energies, 3 runs (60 atoms, 16 k-points): from 10 s (bands at 20 k-points) to 41 s (bands at 58 k-points) on 16 vCPUs, summing to 84 s.", "r²SCAN+SOC single point with band energies (60 atoms, 16 k-points, with a search for the band edges over many further k-points): 74 s on 16 vCPUs (Intel Xeon).", "Together these used 58 vCPU-minutes."]}}